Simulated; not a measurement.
{"formula": "HfTi2Ir", "space_group": "Immm", "property": "orbital make-up of the electronic states", "method": {"name": "r²SCAN, with Löwdin's projections of the states", "program": "our DFT code", "known_error": "In our tests on 61 crystals, our DFT code and VASP agreed within 0.05 eV on a centre and 1 point on a share nine times in ten, but another choice of orbitals often changes a share by 10 to 60% of itself, and typically moves a centre by 0.1 eV, or by 0.3 for an early metal's d and 0.7 for a metal's p."}, "notes": ["Our DFT code projects the states on free atoms' orbitals, made orthogonal by Löwdin's method, and our own script averages over energy, so counts and shares are approximate.", "A shell's centre is the mean energy of the middle 80% of its filled states, over all its element's atoms, and its marks are the means around their 10% and 90% points. Its count includes its share of the bonds, so a formally empty shell has one too.", "Energies are from the Fermi level, and states are counted down to −12 eV, or −17 for Hf 5d and Ti 3d. A shell may have gaps between its marks, so its centre is a mean and needn't be a level. Weight in a distant band can pull a mark far out, and the centre too.", "Densities of states are of both spins, and are converged to about 5%, except beside narrow peaks and in dips. Those at the Fermi level are averaged over about 0.1 eV, so beside a steep edge they take in its tail.", "The rest of the states lies in shells that aren't named, such as most elements' outer s, or in no orbital, as between the atoms. Most metals' empty p shells aren't projected on, so their neighbours' counts and shares take in part of that weight.", "These states are calculated without spin–orbit coupling, which would split Hf 5d and Ir 5d.", "The remaining notes are on the crystal's structure and ground state.", "r²SCAN can give a metal moments that are too large, or that the real one lacks, and can choose the wrong order."], "structure": {"cell": {"a": 3.26, "b": 4.444, "c": 9.446}, "sites": [["Hf", "2a", 0, 0, 0], ["Ti", "4j", 0.5, 0, 0.2669], ["Ir", "2c", 0.5, 0.5, 0]], "relaxed_in": "r²SCAN", "starting_structure": "a calculated one from the Alexandria database"}, "values": {"filled_shells": {"Hf 5d": {"electrons_per_atom": 3.1, "centre_eV": -2.53, "lower_mark_eV": -4.8, "upper_mark_eV": -0.6}, "Ti 3d": {"electrons_per_atom": 2.9, "centre_eV": -1.47, "lower_mark_eV": -3.9, "upper_mark_eV": -0.3}, "Ir 5d": {"electrons_per_atom": 7.9, "centre_eV": -3.59, "lower_mark_eV": -4.7, "upper_mark_eV": -2.1}}, "states_at_the_fermi_level_per_eV_per_atom": 0.7, "mean_states_per_eV_per_atom_in_ranges_from_the_fermi_level": {"−1.5 to 0 eV": 0.94, "−0.3 to 0 eV": 0.8, "0 to 0.3 eV": 0.7, "0 to 1.5 eV": 1.03}, "shares_at_the_fermi_level_percent": {"Ti 3d": 55, "Hf 5d": 15, "Ir 5d": 13, "the rest": 16}, "states_at_the_fermi_level_per_eV_per_atom_of_its_element": {"Hf 5d": 0.43, "Ti 3d": 0.78, "Ir 5d": 0.36}}, "ground_state": {"method": "r²SCAN", "program": "our DFT code", "energy_above_hull_meV_per_atom": 39, "magnetic_order": "antiferromagnetic"}, "notes_on_the_results": {"notes": ["Within 1.5 eV of the Fermi level the density of states, per eV and atom and averaged over about 0.1 eV, is highest (1.67) at +1.25 eV. Within 1.5 eV of the Fermi level it is lowest (0.60) at −1.25 eV."]}, "run_times": {"this_property": ["Our DFT code, r²SCAN single point with density of states (8 atoms, 352 k-points, 2,100-point k-mesh for the density of states, spin-polarised): 36 s on 16 vCPUs (AMD EPYC)."]}}